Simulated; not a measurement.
{"film": "amorphous In–Ga oxide (In:Ga = 1:1)", "defect": "one H in an oxygen vacancy", "method": "Plane-wave PAW DFT in VASP 6.6.1, with the potentials In_d, Ga_d_GW, Zn, O and H, at 450 eV, in a periodic amorphous cell of about 72 metal atoms, made self-consistent at the one k-point (¼, ¼, ¼). Each run begins with a rough one in PBEsol, which in a charged cell gives a BRMIX warning, as it starts from neutral atoms. Every run is a single point at a structure that r²SCAN relaxed in our DFT code, in a cell that a learned potential had quenched. A defect's structure is a minimum from a search about one site. It needn't be the lowest there, nor its charge the stable one. The cell has one defect for about 100 O, and a uniform background cancels any charge. Its O are matched to the perfect film's by the least movement, which also names any vacant site, and a distance from the defect is from the nearest of that site and its H. r²SCAN and LAK are meta-GGAs, and HSE06 is a screened hybrid. A quadrupole coupling, as NMR sees it, is C_Q = eQV_zz/h, where V_zz is the largest principal value in size of the electric field gradient at the nucleus, with the atoms at rest and no spin. η is that tensor's asymmetry, from 0 to 1, and near 1 the sign of C_Q means little. Q is 2.85783 for ²H, −25.58 for ¹⁷O, 772 for ¹¹⁵In, 107 for ⁷¹Ga and 122 for ⁶⁷Zn, in mb (Pyykkö, Mol. Phys. 116, 1328, 2018), the last good to 8%. The cores are frozen, so their polarisation is left out. The atoms described are any H, any hydroxyl's O, the nearest metal to any H on metal and, where electrons are trapped, the nearby metal or pair of metals whose spheres gain most s electrons in r²SCAN. Beside an H, those must also match the metals that hold the electrons in our DFT code. If that leaves no O or no metal, the most changed one is added, which is that within 4 Å whose 1s level the defect moves most, up or down. In, Ga and Zn count as bonded to O within 2.65, 2.35 and 2.5 Å, and to H within 2.45, 2.2 and 2.25, and H to O within 1.3.", "film's_making": "The film is modelled by 8 cubic, periodic and stoichiometric cells of 180 atoms, with no surface and no hydrogen of their own. A learned potential cooled each from a melt, at 10 K/ps from 1,900 to 700 K, at no pressure. r²SCAN relaxed the cells to zero pressure, though a cube keeps a shear stress of about 1 GPa, and aged them: it put a vacancy (neutral, and +2) or a proton at each O, or a hydride beside each metal atom, relaxed, undid that and relaxed again, and kept any form that was over 0.04 eV lower with no O–O or metal–metal bond. A wider search can still find lower ones. A sputtered or ALD film isn't made so, and its structure may differ.", "known_errors": "Against PySCF's r²SCAN with all electrons in 11 small molecules, the gradients at In, Ga and Zn were on average 10 to 12% too small with the usual potentials, and 2 to 4% with semicore ones, which free the next s and p shells. With either they were about 4% too small at O, and 3% too large at H. In four cells of amorphous InGaZnO₄, semicore potentials raised In's by 10%, Ga's by 9% and Zn's by 4%. No value here is corrected for that. In five defects' cells with the usual potentials, a cutoff of 600 eV or four k-points moved an element's in r²SCAN by under 1% on average. No larger cell was tried, and no second code has repeated a film.", "lab_check": "Against seven measured couplings of Zn, Ga and O in crystalline oxides and hydroxides, r²SCAN's median miss was 20%, which misses our bar of 15%, LAK's 20% and HSE06's 18%. r²SCAN's were 20 to 26% too small at three Ga, 43% at the one Zn, and up to 17% too large at three O. With semicore potentials, which we tried afterwards, its median miss was 18%. We found none at In or H, or in a film.", "series": "Quadrupole couplings: single H atoms in oxygen vacancies in amorphous In–Ga oxide (In:Ga = 1:1)", "cell": {"name": "cell 5, site 125", "atoms_with_no_defect": "In36 Ga36 O108", "side_Å": 13.21, "film's_density_g/cm³": 6.02}, "charge": "+1", "hydrogen_is": "H on metal", "metals_about_the_vacant_site_in_the_perfect_film": "InGa2", "atoms_within_4_Å_of_the_defect_or_described_below,_by_their_numbers_in_this_cell,_xyz_in_Å": "the vacant site: 0.00 -0.09 -0.22; H 179: 0.00 0.00 0.00; Ga 46: 0.02 -0.78 1.56; Ga 48: -0.75 1.59 0.08; In 5: 0.69 -0.96 -2.40; O 176: -0.68 1.72 1.90; O 177: -2.35 1.09 -0.75; O 153: 1.96 -1.88 -1.10; O 145: -1.71 -0.73 2.14; O 98: 1.30 0.99 -2.57; O 132: 1.45 -0.21 2.52; O 77: 0.56 -2.50 1.40; O 165: 0.14 2.89 -0.74; O 168: -1.21 -0.70 -3.12; O 75: -2.11 -2.70 0.14; O 105: 3.19 1.18 0.06; Ga 60: -2.29 0.73 -2.67; In 29: 2.16 2.38 -1.27; Ga 62: -3.13 -1.29 1.07; Ga 53: -0.60 -3.67 0.59; In 3: 3.69 -0.61 -0.89; In 7: 1.26 1.72 3.16; Ga 63: -2.21 1.32 2.88", "nuclei": [{"nucleus": "²H of atom 179", "is": "an H on metal", "neighbours_(and_how_many_O_each_metal_has)": "Ga at 1.74 Å (3 O), Ga at 1.76 Å (3 O); nearest O at 2.65 and 2.70 Å", "C_Q_MHz": {"r²SCAN": 0.045, "LAK": 0.047, "HSE06": 0.047}, "η": {"r²SCAN": 0.89, "LAK": 0.9, "HSE06": 0.88}}, {"nucleus": "¹⁷O of atom 153", "is": "the most changed O within 4 Å", "neighbours_(and_how_many_O_each_metal_has)": "Ga at 1.96 Å (5 O), In at 2.03 Å (4 O), In at 2.16 Å (5 O)", "from_the_defect_Å": 2.79, "in_the_perfect_film": "Ga at 1.91 Å (5 O), In at 2.08 Å (5 O), In at 2.13 Å (5 O)", "moved_from_there_Å": 0.14, "in_the_perfect_film_in_r²SCAN": {"C_Q_MHz": 5.97, "η": 0.16}, "C_Q_MHz": {"r²SCAN": 6.11, "LAK": 5.79, "HSE06": 6.31}, "η": {"r²SCAN": 0.42, "LAK": 0.43, "HSE06": 0.42}}, {"nucleus": "⁷¹Ga of atom 46", "is": "the nearest metal to an H on metal", "neighbours": "O at 1.81, 1.82 and 1.83 Å; H at 1.74 Å; nearest metal Ga at 2.90 Å", "from_the_defect_Å": 1.74, "in_the_perfect_film": "O at 1.83, 1.83, 1.84 and 1.87 Å; nearest metal Ga at 2.92 Å", "moved_from_there_Å": 0.11, "in_the_perfect_film_in_r²SCAN": {"C_Q_MHz": -9.2, "η": 0.91}, "C_Q_MHz": {"r²SCAN": 21.1, "LAK": 21.0, "HSE06": 22.5}, "η": {"r²SCAN": 0.63, "LAK": 0.63, "HSE06": 0.61}}], "other_atoms_within_4_Å": {"columns": "the atom (and its neighbours), its distance from the defect in Å, C_Q in MHz in the perfect film in r²SCAN, the same here in r²SCAN, LAK and HSE06, and η here in r²SCAN", "rows": ["Ga 48 (3 O and 1 H, was 4 O) 1.76 -15.6 29.7 29.7 31.0 0.55", "In 5 (4 O, was 5 O) 2.44 -183 -261 -258 -282 0.28", "O 176 (InGa2) 2.65 5.64 5.55 5.23 5.67 0.38", "O 177 (Ga3) 2.68 6.09 5.89 5.54 6.09 0.04", "O 145 (Ga4) 2.84 3.72 3.96 3.82 4.05 0.62", "O 98 (In3) 2.89 5.68 5.97 5.56 6.23 0.29", "O 132 (In2Ga) 2.91 5.40 5.33 4.85 5.66 0.49", "O 77 (InGa2) 2.92 4.88 5.24 4.94 5.47 0.24", "O 165 (In2Ga) 2.98 5.13 5.39 5.08 5.57 0.61", "O 168 (In2Ga) 3.20 5.40 5.98 5.68 6.17 0.39", "O 75 (Ga3) 3.38 5.23 5.00 4.55 5.25 0.58", "O 105 (In3) 3.41 5.71 5.49 5.04 5.80 0.53", "Ga 60 (4 O) 3.44 15.1 17.0 17.1 17.6 0.30", "In 29 (5 O) 3.45 184 155 153 162 0.37", "Ga 62 (4 O) 3.55 -26.0 -25.3 -25.6 -26.5 0.87", "Ga 53 (4 O) 3.72 -7.1 6.9 6.7 6.9 0.87", "In 3 (5 O) 3.79 84 103 101 108 0.54", "In 7 (5 O) 3.81 208 207 204 218 0.27", "Ga 63 (5 O) 3.86 -12.1 -10.9 -11.0 -11.3 0.74"]}, "run_times": ["r²SCAN ground state, with core levels and field gradients, in VASP, 2 runs (180 atoms): 792 to 810 s each on 16 vCPUs (AMD EPYC, Intel Xeon).", "LAK ground state, with core levels and field gradients, in VASP (180 atoms): 596 s on 16 vCPUs (Intel Xeon).", "HSE06 ground state, with core levels and field gradients, in VASP (180 atoms): 3,587 s on 16 vCPUs (AMD EPYC)."]}